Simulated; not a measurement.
{"title": "Selective deposition: Ru(tmm)(CO)₃ [tricarbonyl(trimethylenemethane)ruthenium] on a layer of the inhibitor SiMe₃(NMe₂) [(dimethylamino)trimethylsilane] on amorphous TiO₂ with 4.1 OH per nm²", "layer": {"each_molecule_binds_by": "SiMe₃(NMe₂) + H* → SiC₃H₉* + C₂H₇N", "molecules_in_the_full_cell": 5, "molecules_per_nm2": 3.4, "note": "The layer is taken as given here, whether or not it would form and last at a process's temperature."}, "notation": "A star marks what is bound to the surface, and an inhibitor's group is written as its formula in square brackets.", "series": [{"series": "Selective deposition: Ru(tmm)(CO)₃ [tricarbonyl(trimethylenemethane)ruthenium] on a layer of SiMe₃(NMe₂) [(dimethylamino)trimethylsilane] on each surface", "what_changes": "the surface"}, {"series": "Selective deposition: each precursor on a layer of SiMe₃(NMe₂) [(dimethylamino)trimethylsilane] on amorphous TiO₂ with 4.1 OH per nm²", "what_changes": "the precursor"}, {"series": "Selective deposition: Ru(tmm)(CO)₃ [tricarbonyl(trimethylenemethane)ruthenium] on a layer of each inhibitor on amorphous TiO₂ with 4.1 OH per nm²", "what_changes": "the inhibitor"}], "method": {"slab": "The slab is a free film of fixed area, which a learned potential quenched from the melt and r²SCAN+rVV10 relaxed. Its lower part is held, and its back is bare. r²SCAN+rVV10 chose the places of three split water molecules on top, and found none of the potential's annealed forms lower. Learned potentials proposed the layer's packing. For this record DFT relaxed all but the 47 held atoms of the slab's 177 (Ti₃₆Si₅C₁₅H₄₆O₇₅), in a periodic cell of 13.00 by 13.00 Å at 120° (1.46 nm²) that is 32.5 Å high. Those atoms and that height are the full layer's.", "dft": "Plane-wave PAW DFT, with a cutoff of 540 eV (around which the plane waves fade out), the Γ point alone, Gaussian smearing of 0.01 eV and a dipole correction. Each gas is one molecule in a box, at the same cutoff. Structures were converged on r²SCAN+rVV10's own forces, to 0.05 eV/Å, or at worst 0.1, unless a doubt says otherwise, by our optimiser, in which a learned potential only chooses the next point. Each energy is then a single point with a search for lower electronic states, magnetic ones included. The values in HSE06-D3(BJ), optB88-vdW, rev-vdW-DF2 and ωB97M-V are such single points on r²SCAN+rVV10's structures, and not those methods' own minima or saddles.", "search": "The structures were proposed by the potential PET-MAD (PET-MAD-S 1.6, learned from r²SCAN without spin), with D3(BJ) added. For binding, the whole precursor was dropped on the layer from up to 30 starts, and the lowest were briefly annealed with the layer. A reaction's own start counts as bound too, unless the potential's way in to it has a hump that would hinder it. A lower start behind such a hump is noted, or listed as a reaction if it binds by over 1.8 eV. Each search's energies count from the lowest, in DFT, of a few forms of the layer alone, among them any lower one that it had itself made. These reactions were searched, unless a note says otherwise: the sort that is fastest on the clean face and up to two others, at the roomiest places that the layer leaves, and the likeliest of a few sorts of attack on the inhibitor. For each, the precursor was lowered into the layer from up to 30 starts, held with its bonds half made, and annealed. The lowest structures were climbed to saddles, or scanned along those bonds. Where the top was low, the precursor was also drawn back out by stages, to look for a higher point on its way in. DFT then converged the best path's top and its products, but didn't follow the path between them. A saddle has a negative curvature in DFT along the reacting bonds, and may have soft unstable motions besides. Where none was reached, the top is a structure that springs held, without the springs' energy, which can lie above or below the true saddle. Where the way in has a top too, the values are for the one whose free energy at 500 K is estimated to be higher, and each rate takes whichever is higher by its own method and temperature. A second learned potential also annealed some of the best structures, and its structure is used where DFT found that clearly lower. A lower pose or path, or another reaction altogether, may exist.", "states": "All of these are r²SCAN+rVV10's, unless a key names another method. An atom's number is its place in the cell, and a bonded neighbour is any atom within about 1.3 times the sum of the covalent radii, which at a saddle can be a mere contact. Energies count from the surface before the step, with any arriving gas far away. A slab's gap and edges are those of the whole thin slab at its k-points, surface states and underside included, so they aren't the material's own. The dipole is the whole cell's, and is positive where its positive end is on top. The room above a site is the mean distance to the inhibitors' nearest heavy atom from points 1.5, 3 and 4.5 Å above it, each counted up to 6 Å. Positions are those of the precursor and the atoms that hold it, with the vacuum along +z.", "rates": "Rates are by transition-state theory, from each named method's energies on r²SCAN+rVV10's structures, with a value for each temperature. The spread is the range of the methods' logarithms. rev-vdW-DF2 and optB88-vdW are close kin, so their agreement shows little. Gases are ideal, with their translation, rigid rotation, symmetry number and spin. Calculated vibrations are r²SCAN+rVV10's harmonic ones, of the whole molecule and of the surface's light atoms that it engages. A small imaginary one counts as real, and any under 50 cm⁻¹ is raised to that. Estimated vibrations come from a rule of ours, which turns a gas's rigid motions into soft vibrations and is fitted to calculated ones, so their prefactors are only typical ones. On 919 calculated states, most of them outside that fit, it misses the free energy's thermal part by 12% on average (about 13-fold in a rate at 280 °C), and by far more with bulky ligands, so it's shifted to match a like calculated state where there is one. For a bulky precursor that is bonded or reacting on an insulator's layer, that shift instead comes from fits of ours to how tightly its structure is held, made on about 4,000 calculated states. With each face left out in turn, they miss those states' thermal part by 5% on average (about threefold in a rate at 250 °C). They're less sure in the most crowded states, and at a top that is no saddle. Every site is taken to cover 0.2 nm², to match the calculated one, to ignore its neighbours and to trap each molecule that strikes it while it's empty. Desorption follows from that by detailed balance. “At once” marks a constant over kT/h, about 10¹³ s⁻¹, where this theory fails and no spread is given. A reaction's rate is how fast an unreacted site is converted for good, if that were its only reaction. A product can fall back until its by-product leaves, or until a further step uses it up, which is assumed to take a second. Only the time that a site spends unreacted is counted, so a rate can exceed that step's. The rate includes the wait for a molecule, so it can't exceed the collisions, and methods that all reach that limit may still differ on the barrier. Tunnelling, other conformers and a weakly bound molecule's free gliding are left out, so the spread isn't the whole error. These are single steps on an ideal face, and not rates of growth."}, "known_errors": ["This method's transition states missed our check against measurements: r²SCAN+rVV10 put 18 of 19, mostly of small molecules on silicon and metals, lower against the gas than experiments do, and was off by 0.38 eV on average (76% of their mean size, or 3.7 decades in a rate at 250 °C), and rev-vdW-DF2 by 0.30 eV (59%). A second check judged r²SCAN+rVV10's mean errors by pass marks that we fixed beforehand. Its measurements are mostly of small molecules, and its desorptions mostly of weakly bound ones, near 200 K. The 55 free-energy barriers to desorption from metals were 22% off, mostly too high, which passes, but is no better than guessing one value for all (rev-vdW-DF2 was 30% off, mostly too low, and misses). Without Au and Ag r²SCAN+rVV10's error is 32%, which would miss. The 31 on bare oxides and graphite were 18% off, which passes (rev-vdW-DF2 was 29% off, and misses). The 20 prefactors of desorption were 1.5 decades off, mostly too high, which only just passes, but is no better than guessing one value for all. The 16 free-energy barriers to a first reaction on metals were 26% off, mostly too low, which misses (rev-vdW-DF2 was 26% off, mostly too low, and misses). The 14 free-energy barriers to a layer's decomposition on metals were 51% off, mostly too high, which misses, and is no better than guessing one value for all (rev-vdW-DF2 was 50% off, and misses). The worst was four times too high, in a perfect layer that left its fragments no free site, and 3 more layers gave no value. The 10 chances that a precursor reacts at a collision were 4.2 decades off, too high in 8, which misses, and is no better than guessing one value for all (rev-vdW-DF2 was 4.0 decades off, too high in 8, and misses). About half of those references are our estimates from the dose that saturates a face, whereas the calculation is for its best site. The 12 chances that H₂ or CH₄ reacts at a collision with a metal were 1.6 decades off, too high in 12, which passes (rev-vdW-DF2 was 1.0 decades off, too high in 10, and passes). The 43 full layers' densities were 27% off, which misses. On metals the outcome was right for 42 of 43 molecules that react on heating, and 18 of 27 that leave whole, which misses. Another 5 of its slowest cases hadn't ended. No rate was checked for a precursor of Mo, Ru or Hf, on a native oxide, or for any precursor on a layer.", "The layer is one packing in a small periodic cell, on an ideal slab, and a missing molecule repeats in every cell. A real layer has a range of gaps, and boundaries and dirt, and can spread aside to make room. A co-reactant can also change it, as by hydrolysing a silane's remaining ligands. So these numbers don't say whether a real film grows. No barrier in a layer has been checked against a measurement.", "Forty cases on layers were searched again, from another seed and with twice the effort. In r²SCAN+rVV10, 76 bound states moved by 0.06 eV on average (5% of the binding), and three were lower by 0.2 to 0.9 eV. 126 reactions' tops moved by 0.15 eV (13% of their mean distance from the gas's level): 12 were lower by 0.2 to 1.3 eV, and 14 higher by 0.2 to 1.0. So the fastest rate at 250 °C moved over a hundredfold on 17 of 75 faces. Both searches share their potentials and their rules for sites, and can miss the same path.", "Outside the rates, energies are electronic ones, extrapolated to no smearing, with no zero-point, thermal or entropy terms and no spin–orbit coupling. They hold for this slab and coverage, and the slab's size wasn't varied for this case.", "These are calculated steps on ideal slabs, and no forecast of whether or where a film grows, even where the methods agree. A rule that we built on such steps called 22 of 50 published cases of selective deposition rightly (44%), where always saying “no selectivity” gets 25."], "on_the_full_layer": {"the_layer_alone": {"room_above_the_roomiest_site_Å": 2.7, "gap_eV": {"r²SCAN+rVV10": 3.03, "HSE06-D3(BJ)": 4.16}, "band_edges_from_the_vacuum_eV": {"r²SCAN+rVV10": {"highest_filled": -6.63, "lowest_empty": -3.6}, "HSE06-D3(BJ)": {"highest_filled": -7.3, "lowest_empty": -3.14}}, "dipole_e_Å": 1.07}, "binding": {"value": {"quantity": "adsorption energy of the whole precursor, which is negative where it binds", "eV": {"r²SCAN+rVV10": -0.54, "HSE06-D3(BJ)": -0.59, "optB88-vdW": -0.74, "rev-vdW-DF2": -0.5, "ωB97M-V": -0.6}, "agreement": "The slab's 5 methods with dispersion agree on the sign, and span 0.24 eV, or 44% of r²SCAN+rVV10's value."}, "held_by": "no bond or hydrogen bond, going by distances", "shortest_distances_Å": {"its H to an inhibitor's H": 2.23}, "height_of_its_Ru_above_the_undisturbed_layer's_highest_heavy_atom_Å": 1.4, "bader_charge_of_the_bound_molecule_e": -0.01}, "reactions": [{"sort": "loss of its CO to the gas", "equation": "Ru(tmm)(CO)₃ → Ru(tmm)(CO)₂* + CO"}], "not_searched": ["The layer leaves no site for addition of the face's O–H to its tmm ligand and its Ru.", "No attack on the inhibitor was searched, since none of the usual sorts suits it and this precursor."], "rates": {"celsius": [150, 250, 350], "gas_pressure_Pa": 10, "log10_collisions_with_a_site_per_second": [4.2, 4.2, 4.1], "the_whole_molecule": {"vibrations": "estimated", "entropy_of_adsorption_J_per_mol_K_at_250_C_and_1_bar": -184, "desorption": {"log10_rate_constant_per_second": {"r²SCAN+rVV10": [12.5, "at once", "at once"], "rev-vdW-DF2": ["at once", "at once", "at once"], "optB88-vdW": [10.1, 11.6, 12.5], "HSE06-D3(BJ)": [11.8, 12.9, "at once"], "ωB97M-V": [11.7, 12.9, "at once"]}}, "log10_share_of_sites_taken_if_it_did_not_react": {"r²SCAN+rVV10": [-8.2, -9.3, -10.0], "rev-vdW-DF2": [-8.7, -9.7, -10.3], "optB88-vdW": [-5.9, -7.4, -8.4], "HSE06-D3(BJ)": [-7.6, -8.8, -9.5], "ωB97M-V": [-7.5, -8.7, -9.5], "spread": [2.8, 2.3, 1.9]}}, "reactions": [{"equation": "Ru(tmm)(CO)₃ → Ru(tmm)(CO)₂* + CO"}]}}, "on_the_layer_with_one_molecule_missing": {"the_layer_alone": {"room_above_the_roomiest_site_Å": 4.1, "gap_eV": {"r²SCAN+rVV10": 3.03, "HSE06-D3(BJ)": 4.17}, "band_edges_from_the_vacuum_eV": {"r²SCAN+rVV10": {"highest_filled": -6.65, "lowest_empty": -3.61}, "HSE06-D3(BJ)": {"highest_filled": -7.33, "lowest_empty": -3.15}}, "dipole_e_Å": 1.05}, "binding": {"value": {"quantity": "adsorption energy of the whole precursor, which is negative where it binds", "eV": {"r²SCAN+rVV10": -0.61, "HSE06-D3(BJ)": -0.67, "optB88-vdW": -0.76, "rev-vdW-DF2": -0.52, "ωB97M-V": -0.66}, "agreement": "The slab's 5 methods with dispersion agree on the sign, and span 0.24 eV, or 39% of r²SCAN+rVV10's value."}, "held_by": "no bond or hydrogen bond, going by distances", "shortest_distances_Å": {"its Ru to the face's H": 2.89}, "height_of_its_Ru_above_the_undisturbed_layer's_highest_heavy_atom_Å": 0.5, "bader_charge_of_the_bound_molecule_e": 0.01}, "reactions": [{"sort": "addition of the face's O–H to its tmm ligand and its Ru", "equation": "O–H* + Ru(tmm)(CO)₃ → O–Ru(CO)₃(tmm·H)*"}, {"sort": "loss of its CO to the gas", "equation": "Ru(tmm)(CO)₃ → Ru(tmm)(CO)₂* + CO", "outcome": "DFT converged a saddle, which in the learned potential leads from the whole precursor to the products. On the way in between the inhibitors, the potential found no hump that lay above both its own top of the reaction and a level 1.1 eV under the gas.", "values": [{"quantity": "energy of the saddle, from the layer and the gas apart", "eV": {"r²SCAN+rVV10": 1.11, "HSE06-D3(BJ)": 1.2, "optB88-vdW": 0.87, "rev-vdW-DF2": 1.27, "ωB97M-V": 1.03}, "agreement": "The slab's 5 methods with dispersion agree on the sign, and span 0.40 eV, or 36% of r²SCAN+rVV10's value."}, {"quantity": "barrier, from the bound precursor to the saddle", "eV": {"r²SCAN+rVV10": 1.71, "HSE06-D3(BJ)": 1.87, "optB88-vdW": 1.63, "rev-vdW-DF2": 1.79, "ωB97M-V": 1.68}, "agreement": "The slab's 5 methods with dispersion span 0.24 eV, or 14% of r²SCAN+rVV10's value."}, {"quantity": "that top less the same reaction's on the clean face, each from its own reactants apart, in its own cell and at its own best site, which needn't be the same one", "eV": {"r²SCAN+rVV10": 0.13, "HSE06-D3(BJ)": 0.4, "optB88-vdW": 0.14, "rev-vdW-DF2": 0.21}, "agreement": "The slab's 4 methods with dispersion agree on the sign, and span 0.27 eV, or 208% of r²SCAN+rVV10's value."}, {"quantity": "reaction energy with all the products on the surface, from the layer and the gas apart", "eV": {"r²SCAN+rVV10": 0.64, "HSE06-D3(BJ)": 0.61, "optB88-vdW": 0.42, "rev-vdW-DF2": 0.83, "ωB97M-V": 0.34}, "agreement": "The slab's 5 methods with dispersion agree on the sign, and span 0.49 eV, or 77% of r²SCAN+rVV10's value."}, {"quantity": "reaction energy with its last product in the gas, from the layer and the gas apart", "eV": {"r²SCAN+rVV10": 0.88, "HSE06-D3(BJ)": 0.83, "optB88-vdW": 0.71, "rev-vdW-DF2": 0.98, "ωB97M-V": 0.6}, "agreement": "The slab's 5 methods with dispersion agree on the sign, and span 0.38 eV, or 43% of r²SCAN+rVV10's value."}], "states": [{"state": "the reaction's top", "energy_eV": 1.11, "lengths_Å": {"Ru166–O109": 2.75, "Ru166–C179": 2.6}, "height_of_its_Ru_above_the_undisturbed_layer's_highest_heavy_atom_Å": -1.2, "bonded_neighbours_Å": {"O109": "H110 0.97, Ti67 1.85", "Ru166": "C177 1.88, C181 1.89, C168 2.08, C169 2.14, C167 2.27, C170 2.29", "C179": "O180 1.14"}, "bader_charges_e": {"O109": -1.18, "Ru166": 0.88, "C179": 1.08}, "gap_eV": {"r²SCAN+rVV10": 1.85, "HSE06-D3(BJ)": 2.8}, "dipole_e_Å": 1.06}, {"state": "the products on the surface", "energy_eV": 0.64, "lengths_Å": {"Ru166–O109": 2.27, "Ru166–C179": 3.76}, "height_of_its_Ru_above_the_undisturbed_layer's_highest_heavy_atom_Å": -1.0, "bonded_neighbours_Å": {"O109": "H110 0.96, Ti67 1.88, Ru166 2.27", "Ru166": "C177 1.88, C181 1.88, C168 2.07, C169 2.15, C167 2.26, C170 2.26, O109 2.27", "C179": "O180 1.13"}, "bader_charges_e": {"O109": -1.2, "Ru166": 0.92, "C179": 1.2}, "gap_eV": {"r²SCAN+rVV10": 1.65, "HSE06-D3(BJ)": 2.62}, "dipole_e_Å": 0.82}, {"state": "the surface without what leaves", "energy_eV": 0.88, "lengths_Å": {"Ru166–O109": 2.27}, "height_of_its_Ru_above_the_undisturbed_layer's_highest_heavy_atom_Å": -1.0, "bonded_neighbours_Å": {"O109": "H110 0.96, Ti67 1.87, Ru166 2.27", "Ru166": "C177 1.88, C181 1.88, C168 2.07, C169 2.15, C167 2.26, C170 2.26, O109 2.27"}, "bader_charges_e": {"O109": -1.2, "Ru166": 0.92}, "gap_eV": {"r²SCAN+rVV10": 1.61, "HSE06-D3(BJ)": 2.58}, "dipole_e_Å": 0.79}]}], "not_searched": ["No attack on the inhibitor was searched, since none of the usual sorts suits it and this precursor."], "rates": {"celsius": [150, 250, 350], "gas_pressure_Pa": 10, "log10_collisions_with_a_site_per_second": [4.2, 4.2, 4.1], "the_whole_molecule": {"vibrations": "estimated", "entropy_of_adsorption_J_per_mol_K_at_250_C_and_1_bar": -184, "desorption": {"log10_prefactor_per_second_at_250_C": 17.6, "arrhenius_activation_energy_eV_at_250_C": {"r²SCAN+rVV10": 0.49, "optB88-vdW": 0.65, "HSE06-D3(BJ)": 0.56, "ωB97M-V": 0.54}, "log10_rate_constant_per_second": {"r²SCAN+rVV10": [11.7, 12.8, "at once"], "rev-vdW-DF2": [12.7, "at once", "at once"], "optB88-vdW": [9.8, 11.3, 12.3], "HSE06-D3(BJ)": [10.9, 12.2, 13.0], "ωB97M-V": [11.0, 12.3, "at once"], "spread": [2.9, null, null]}}, "log10_share_of_sites_taken_if_it_did_not_react": {"r²SCAN+rVV10": [-7.4, -8.6, -9.4], "rev-vdW-DF2": [-8.4, -9.5, -10.1], "optB88-vdW": [-5.6, -7.1, -8.2], "HSE06-D3(BJ)": [-6.7, -8.0, -8.9], "ωB97M-V": [-6.8, -8.1, -9.0], "spread": [2.8, 2.4, 1.9]}}, "reactions": [{"equation": "O–H* + Ru(tmm)(CO)₃ → O–Ru(CO)₃(tmm·H)*"}, {"equation": "Ru(tmm)(CO)₃ → Ru(tmm)(CO)₂* + CO", "vibrations": "estimated", "over_its_transition_state_from_the_bound_molecule": {"log10_prefactor_per_second_at_250_C": 12.9, "log10_rate_constant_per_second": {"r²SCAN+rVV10": [-7.2, -3.4, -0.8], "rev-vdW-DF2": [-8.1, -4.1, -1.4], "optB88-vdW": [-6.2, -2.5, -0.1], "HSE06-D3(BJ)": [-9.1, -4.9, -2.0], "ωB97M-V": [-6.9, -3.1, -0.5], "spread": [2.9, 2.4, 1.9]}}, "log10_rate_per_site_per_second_if_it_were_the_only_reaction": {"r²SCAN+rVV10": [-14.6, -12.0, -10.2], "rev-vdW-DF2": [-16.5, -13.5, -11.5], "optB88-vdW": [-11.8, -9.7, -8.2], "HSE06-D3(BJ)": [-15.8, -12.9, -11.0], "ωB97M-V": [-13.7, -11.2, -9.5], "spread": [4.7, 3.8, 3.3]}}]}}, "notes_on_the_results": {"doubts": ["This is one patch of 1.5 nm² of one glass, whose sites differ from each other and from other patches'. It has a hollow about 5 Å deep. In r²SCAN+rVV10 its three water molecules gain 1.35, 1.05 and 0.44 eV in turn, so the last is too weakly bound to stay even in moist air, and the second would probably desorb in a hot, dry reactor."]}, "run_times": ["annealing of the layer with the learned potential PET-MAD and D3(BJ), 2 runs (165 to 177 atoms): 490 to 636 s each on 16 vCPUs (AMD EPYC).", "search for the precursor's poses on the layer with the learned potential PET-MAD and D3(BJ), 2 runs (182 to 194 atoms): 1,099 to 1,381 s each on 16 vCPUs (AMD EPYC).", "search for the precursor's reaction in the layer with the learned potential PET-MAD and D3(BJ), 3 runs (182 to 194 atoms): 2,450 to 4,263 s each on 16 vCPUs (AMD EPYC).", "r²SCAN+rVV10 relaxation of a molecule in the DFT code, with the learned potential PET-MAD choosing the steps, 2 runs (2 to 17 atoms): 14 to 42 s each on 8 vCPUs (AMD EPYC).", "r²SCAN+rVV10 single point of a molecule in the DFT code, with a search for lower electronic states, 2 runs (2 to 17 atoms): 18 to 45 s each on 8 vCPUs (AMD EPYC).", "r²SCAN+rVV10 relaxation, with the learned potential PET-MAD choosing the steps, 21 runs (165 to 194 atoms): 39 to 386 s each on 16 vCPUs (AMD EPYC, Intel Xeon).", "anneals by molecular dynamics, and relaxations with a learned potential, and not DFT, 6 runs (182 to 194 atoms): 121 to 208 s each on one shared H100.", "r²SCAN+rVV10 single point, with a search for lower electronic states, 13 runs (165 to 194 atoms): 212 to 817 s each on 16 vCPUs (AMD EPYC, Intel Xeon).", "r²SCAN+rVV10 search for a saddle in the DFT code, with the learned potential PET-MAD choosing the steps, 4 runs (182 to 194 atoms): 300 to 1,716 s each on 16 vCPUs (AMD EPYC, Intel Xeon).", "rev-vdW-DF2 single point, with a search for lower electronic states, 3 runs (165 to 194 atoms): 81 to 91 s each on 16 vCPUs (AMD EPYC).", "optB88-vdW single point, with a search for lower electronic states, 3 runs (165 to 194 atoms): 68 to 115 s each on 16 vCPUs (AMD EPYC).", "HSE06-D3(BJ) single point, with a search for lower electronic states, 2 runs (165 to 177 atoms): 22 to 26 s each on one H200.", "ωB97M-V single point, with a search for lower electronic states, 2 runs (165 to 177 atoms): 49 to 52 s each on one H200.", "rev-vdW-DF2 single point of a molecule in the DFT code, with a search for lower electronic states, 2 runs (2 to 17 atoms): 12 to 36 s each on 8 vCPUs (AMD EPYC).", "optB88-vdW single point of a molecule in the DFT code, with a search for lower electronic states, 2 runs (2 to 17 atoms): 10 to 38 s each on 8 vCPUs (AMD EPYC).", "HSE06-D3(BJ) single point of a molecule in the DFT code, with a search for lower electronic states (17 atoms): 16 s on one H200.", "ωB97M-V single point of a molecule in the DFT code, with a search for lower electronic states (17 atoms): 24 s on one H200.", "HSE06-D3(BJ) single point of a molecule in the DFT code, with a search for lower electronic states (2 atoms): 11 s on 8 vCPUs (AMD EPYC).", "ωB97M-V single point of a molecule in the DFT code, with a search for lower electronic states (2 atoms): 28 s on 8 vCPUs (AMD EPYC).", "rev-vdW-DF2 single points on 4 structures in the DFT code, with a search for lower electronic states (194 atoms): 528 s on 16 vCPUs (Intel Xeon).", "optB88-vdW single points on 4 structures in the DFT code, with a search for lower electronic states (194 atoms): 700 s on 16 vCPUs (Intel Xeon).", "HSE06-D3(BJ) single points on 4 structures in the DFT code, with a search for lower electronic states (194 atoms): 102 s on one H200.", "ωB97M-V single points on 4 structures in the DFT code, with a search for lower electronic states (194 atoms): 335 s on one H200.", "rev-vdW-DF2 single points on 6 structures in the DFT code, with a search for lower electronic states (182 atoms): 569 s on 16 vCPUs (AMD EPYC).", "optB88-vdW single points on 6 structures in the DFT code, with a search for lower electronic states (182 atoms): 598 s on 16 vCPUs (AMD EPYC).", "HSE06-D3(BJ) single points on 6 structures in the DFT code, with a search for lower electronic states (182 atoms): 133 s on one H200.", "ωB97M-V single points on 6 structures in the DFT code, with a search for lower electronic states (182 atoms): 383 s on one H200.", "r²SCAN+rVV10 force constants by finite differences in the DFT code, 3 runs (165 to 182 atoms): 250 to 864 s each on 16 vCPUs (AMD EPYC).", "r²SCAN+rVV10 force constants by finite differences in the DFT code (17 atoms): 810 s on 8 vCPUs (AMD EPYC).", "HSE06-D3(BJ) single point, with a search for lower electronic states (194 atoms): 743 s on 16 vCPUs (AMD EPYC).", "a run of the DFT code that needed more memory (194 atoms): 2,710 s on 16 vCPUs (AMD EPYC).", "ωB97M-V single point, with a search for lower electronic states (194 atoms): 3,745 s on 32 vCPUs (Intel Xeon)."]}